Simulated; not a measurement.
{"formula": "V6O5F19", "space_group": "P1", "property": "magnetic ground state among collinear orders", "method": {"name": "r²SCAN+U+rVV10 (U = 1 eV on V)", "program": "dft", "known_error": "On oxides and halides with a U in our tests, it told rightly whether a magnet has a net moment or is an antiferromagnet in 158 of 184, missed measured ordered moments by 0.3 μB on average, and gave an order to 10 of 11 that really have none. Its competing phases and elements may have used any of our builds. Put on one zero, their energies agreed within 0.13 meV per atom in nine of ten, but about one magnetic run in fifty ended in another state."}, "notes": ["The moments are spins alone, and a site's is that within a sphere whose radius is about 0.4 of its atom's shortest bond.", "A label such as V1 counts that element's sites, in the structure's order.", "In our tests on five chlorides and bromides, the gap in r²SCAN with a U was up to 1.5 eV too narrow. We have tested no fluoride, whose gap may be several eV too narrow.", "A U can give moments to a compound with one d electron that really has none, as it does the metal SrVO₃, and VO₂, whose ions really pair."], "caution": "Some of these results are doubtful; see the notes after them.", "structure": {"cell": {"a": 5.476, "b": 5.475, "c": 12.203, "alpha": 77.06, "beta": 89.72, "gamma": 88.84}, "sites": [["V", "1a", 0, 0, 0], ["V", "1a", 0.0226, 0.6409, 0.6669], ["V", "1a", 0.4746, 0.9089, 0.3331], ["V", "1a", 0.5258, 0.5257, 1.0001], ["V", "1a", 0.5736, 0.1447, 0.6666], ["V", "1a", 0.9718, 0.3576, 0.3334], ["O", "1a", 0.2637, 0.116, 0.3329], ["O", "1a", 0.7813, 0.9347, 0.6657], ["O", "1a", 0.7646, 0.1562, 0.334], ["O", "1a", 0.8211, 0.4341, 0.667], ["O", "1a", 0.7952, 0.7983, -0.0009], ["F", "1a", 0.0487, 0.656, 0.8072], ["F", "1a", 0.0524, -0.0194, 0.1419], ["F", "1a", 0.0577, 0.3152, 0.4735], ["F", "1a", 0.2978, 0.2947, 1.0012], ["F", "1a", 0.3039, -0.023, 0.6664], ["F", "1a", 0.3079, 0.6389, 0.3326], ["F", "1a", 0.3012, 0.4715, 0.6677], ["F", "1a", 0.2781, 0.7881, 0.9998], ["F", "1a", 0.555, 0.1564, 0.8077], ["F", "1a", 0.5544, 0.4891, 0.1441], ["F", "1a", 0.5567, 0.8199, 0.4741], ["F", "1a", 0.5536, 0.3012, 0.5262], ["F", "1a", 0.5521, 0.6288, 0.8559], ["F", "1a", 0.5598, 0.9613, 0.1924], ["F", "1a", 0.7897, 0.282, 0.0005], ["F", "1a", 0.8032, 0.6366, 0.3338], ["F", "1a", 1.0515, 0.7929, 0.5263], ["F", "1a", 1.0546, 0.1265, 0.8586], ["F", "1a", 1.0544, 0.4546, 0.1927]], "relaxed_in": "r²SCAN+U+rVV10 (U = 1 eV on V)", "starting_structure": "a calculated one from the Materials Project"}, "values": {"magnetic_order": "antiferromagnetic", "kind_of_order_is_decided_in_this_method": true, "net_moment_μB_per_formula_unit": 0.0, "site_moments_μB": {"V1": [0.03, -0.03], "V4": [0.74, -0.74], "F10": [0.04, -0.04], "F13": [0.04, -0.04]}, "list_of_orders": [{"order": "the ground state's order (spins opposed in all of the V4–V4 pairs at 5.48 Å and all at 12.20 Å)", "energy_meV_per_magnetic_atom": -3.2}, {"order": "spins opposed in all of the V4–V4 pairs at 5.48 Å and none at 12.20 Å", "energy_meV_per_magnetic_atom": -3.2}, {"order": "spins opposed in half of the V4–V4 pairs at 5.48 Å and none at 12.20 Å", "energy_meV_per_magnetic_atom": -1.7}, {"order": "spins opposed in half of the V4–V4 pairs at 5.48 Å and all at 12.20 Å", "energy_meV_per_magnetic_atom": -1.7}, {"order": "parallel spins", "energy_meV_per_magnetic_atom": 0}]}, "ground_state": {"method": "r²SCAN+U+rVV10", "program": "dft", "energy_above_hull_meV_per_atom": 15}, "notes_on_the_results": {"notes": ["By their coarse meshes of k-points, the list's energies can be several meV off.", "The crystal's relaxation moved far from the starting structure.", "Spins are opposed in all of the V4–V4 pairs at 5.48 Å and in none at 7.66 Å. The spins form alternating (111) layers, 3.9 Å apart.", "This is the lowest state found from 13 collinear starts. The list's distances and energies, per magnetic atom, are from rougher runs with fewer k-points, on the structure relaxed from parallel spins. With the two compared states relaxed and with the full k-points, this state lies 3.2 meV per magnetic atom below parallel spins. The list leaves out further states, from 0.0 up. The atoms that count as magnetic here are 1/6 of the V.", "The electrons with a U may settle in several states, and this is the lowest that a search found in this cell."]}}